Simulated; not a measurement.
{"formula": "BaFeRhAs2", "space_group": "I-4m2", "property": "magnetocrystalline anisotropy and orbital moments", "method": {"name": "r²SCAN with spin–orbit coupling, in the projected form, by second variation, summed by tetrahedra", "program": "dft", "known_error": "On 20 ferromagnetic metals in our tests, given their measured structures and orders, it had the measured easy direction for 16 and the anisotropy constant within a factor of two for 10, but another order can reverse its sign. r²SCAN has no unique form for spins that can tilt. On 60 random magnets with small cells, in the DFT code but with smearing, older PAW data and coarser k-meshes, the spin–orbit part in its multicollinear form, which we trust less, differed from the projected form's by a median of 21%, and had the other sign for 6. In the projected form, second variation came within 10% of self-consistent runs for 56 of the 58 of those that had both."}, "notes": ["In the calculated order, spins are opposed in all of the Fe–Fe pairs at 4.11 Å and in none at 5.82 Å. The real crystal's pattern can be another.", "The anisotropy is for 0 K, and includes the dipolar energy. We haven't tested the orbital moments against measurements.", "The remaining notes are on the crystal's structure and ground state.", "r²SCAN puts the magnetic metals Cr, Fe and Co too low in energy beside many of their compounds, so one that has been made can seem unstable, most of all where that element is among its competing phases.", "r²SCAN can give a metal moments that are too large, or that the real one lacks, and can choose the wrong order."], "caution": "Some of these results are doubtful; see the notes after them.", "structure": {"cell": {"a": 4.113, "c": 12.673}, "sites": [["Ba", "2a", 0, 0, 0], ["Fe", "2c", 0, 0.5, 0.25], ["Rh", "2d", 0, 0.5, 0.75], ["As", "4e", 0, 0, 0.3526]], "relaxed_in": "r²SCAN", "starting_structure": "a calculated one, made by putting other elements into a structure from the Materials Project or the Crystallography Open Database and relaxing it with the learned potential PET-OMat"}, "values": {"anisotropy_constant_MJ_per_m3": 0.13, "anisotropy_energy_meV_per_magnetic_atom": 0.088, "easy_axis": "c", "hard_axis": "[1 −1 0]", "direction_is_clear_of_the_k_point_error": false, "orbital_moments_μB": {"spins along c": {"Fe": 0.042, "Rh": 0.011}, "spins along [110]": {"Fe": 0.08, "Rh": 0.013}}}, "ground_state": {"method": "r²SCAN", "program": "dft", "energy_above_hull_meV_per_atom": 39, "magnetic_order": "antiferromagnetic"}, "notes_on_the_results": {"notes": ["Spin–orbit coupling is added to the collinear state by second variation. In r²SCAN the spin moments within atomic spheres are Fe ±2.84, Rh ±0.08 μB.", "The easiest direction comes out as c. Spins along [110] cost 0.088 meV per magnetic atom more, and along [1 −1 0], the hardest, 0.137. The barrier between the first two is K = 0.132 MJ/m³, to within about 0.084 from the k-points and how they are summed. K is too near its error, so which direction is easier isn't settled. The order has less symmetry than the crystal, and this is for the domain whose spins are reversed by the shortest step along [1 −1 1] and kept by that along [111].", "In meV per magnetic atom, the energy along [110] less that along c is made of +0.081 from spin–orbit coupling in second variation with smearing, −0.001 from removing the smearing and +0.008 from the dipolar fields between the atoms (without a sample's shape). Half the change in each element's spin–orbit energy is Ba −0.025, Fe −0.321, Rh +0.665, As −0.249. That splits what two elements cause together equally between them, and would add up to the first part if second order were exact.", "Orbital moments are means over a site's atoms, projected on orthogonalised (Löwdin) atomic orbitals, in second variation, and positive where parallel to the atom's spin.", "The elements' parts nearly cancel, so second variation may be far off a self-consistent result.", "The dipolar part is summed over the spin density of the run without spin–orbit coupling. It leaves out each atom's field on itself, taking an atom to be all the points that lie nearest to it. With touching spheres as the atoms, it would be +0.007 meV per magnetic atom, in place of +0.008.", "In its projected form, r²SCAN sees the spin density only along the direction that is being tested, so a tilt of the spins away from that direction has no exchange field.", "The finest k-mesh has 2,400 points. The directions' energies are summed on it by tetrahedra, which have no smearing but converge more slowly with the k-mesh. The density, the spin and orbital moments and the elements' shares have a Gaussian smearing of 0.1 eV. The PAW data and the cutoff, of 561 eV, are the defaults of the DFT code.", "The remaining notes are on the crystal's structure and ground state.", "In its magnetic order, a distortion strains the crystal by up to 0.7%, which is averaged out in the structure that is given."]}, "run_times": {"this_property": ["r²SCAN single point (10 atoms, 300 k-points, spin-polarised): 68 s on 8 vCPUs (Intel Xeon).", "NumPy and SciPy, dipolar sum over the spin density: 4 s on 8 vCPUs (Intel Xeon).", "r²SCAN single point with force-theorem magnetic anisotropy, continued from the converged state (10 atoms, 300 k-points, 2,400-point k-mesh for the non-self-consistent bands, spin-polarised): 8.3 min on 8 vCPUs (Intel Xeon).", "Together these used 76 vCPU-minutes."]}}